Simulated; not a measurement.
{"formula": "BaNi(CO3)2", "space_group": "R-3", "property": "Bader charges", "method": {"name": "r²SCAN+U (U = 2.4 eV on Ni), with Bader's analysis of the density", "program": "our DFT code", "known_error": "In our tests on over 100 crystals, our DFT code's and VASP's mean charges of an element differed by 0.01 e in the median, and by about 0.3 e at most, in perchlorates, where our DFT code's match a calculation with all the electrons."}, "notes": ["A Bader charge is not an oxidation state: in a salt it's usually smaller, and in an alloy it also counts how the atoms share the space.", "Our own script averages the atoms' charges, and gives any maximum of the density on a bond between two like atoms of a non-metal or metalloid to those atoms.", "The remaining notes are on the crystal's structure and ground state.", "In our tests on oxides of divalent Mn or Ni, the gap in r²SCAN with a U was mostly too narrow, by up to 1.8 eV.", "r²SCAN+U can choose the wrong magnetic order, or give one to a crystal that really has none."], "structure": {"cell": {"a": 4.982, "c": 17.132}, "sites": [["Ba", "3a", 0, 0, 0], ["Ni", "3b", 0, 0, 0.5], ["C", "6c", 0, 0, 0.2353], ["O", "18f", 0.0791, 0.2883, 0.238]], "relaxed_in": "r²SCAN+U (U = 2.4 eV on Ni)", "starting_structure": "a guess, made by putting other elements into a known structure and scaling its cell"}, "values": {"mean_charges_e": {"Ba": 1.7, "Ni": 1.46, "C": 2.36, "O": -1.31}, "mean_basin_volumes_Å3": {"Ba": 23.9, "Ni": 8.8, "C": 3.3, "O": 13.9}}, "ground_state": {"method": "r²SCAN+U", "program": "our DFT code", "energy_above_hull_meV_per_atom": 34, "magnetic_order": "antiferromagnetic"}, "run_times": {"this_property": ["Our DFT code, r²SCAN+U single point with Bader charges (20 atoms, 200 k-points, spin-polarised): 85 s on 16 vCPUs (Intel Xeon)."]}}